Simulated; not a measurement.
{"material": "amorphous Co₇₇Ta₁₂B₁₁", "nominal_atomic_percent": {"B": 11.0, "Co": 77.0, "Ta": 12.0}, "how_its_cells_were_made": "The learned potential PET-OMat-S 1.0 cooled 4 melts of about 100 atoms (starting temperature 3600 to 4300 K) at 100 to 120 K/ps, with its pressure corrected to DFT's, to 45% of their starting temperature, and then to 300 K in a few ps. VASP, in r²SCAN at one k-point, with collinear spin from a ferromagnetic start, then relaxed each glass's atoms and volume at 0 K. So fast a quench leaves more disorder than a real glass has, and the composition may really crystallise or unmix.", "cell": "Number 1 of 4. One cell's values scatter about the glass's.", "atoms_in_the_cell": {"B": 11, "Co": 77, "Ta": 12}, "structure": {"method": "A learned potential's quench, relaxed in r²SCAN by VASP.", "cubic_cell_side_angstrom": 10.333, "positions_angstrom": {"B": [[4.48, 0.56, 4.79], [2.61, 5.13, 8.76], [6.84, 5.29, 0.89], [5.23, 5.44, 3.52], [4.87, 7.3, 5.82], [1.25, 2.33, 2.89], [9.31, 3.69, 10.12], [7.56, 3.59, 3.17], [2.38, 8.23, 4.0], [3.74, 5.34, 2.23], [9.12, 4.61, 3.04]], "Co": [[5.73, 3.9, 6.68], [0.4, 4.95, 9.51], [7.98, 8.13, 2.75], [9.99, 2.51, 6.12], [8.16, 3.82, 1.37], [7.33, 5.65, 2.97], [3.85, 2.46, 5.76], [8.69, 8.84, 7.44], [1.43, 3.99, 7.47], [1.31, 7.19, 2.52], [6.57, 10.22, 7.49], [4.27, 0.32, 1.6], [7.55, 1.95, 4.24], [5.66, 2.02, 8.14], [1.97, 9.71, 2.64], [6.35, 6.06, 5.34], [5.86, 7.69, 3.75], [9.45, 6.41, 3.97], [1.28, 6.85, 4.99], [5.62, 4.02, 2.0], [2.03, 1.77, 7.41], [6.16, 0.52, 9.92], [9.09, 1.68, 0.47], [4.9, 2.62, 0.17], [7.65, 7.25, 0.72], [0.19, 0.69, 1.9], [6.36, 10.14, 3.69], [9.04, 6.74, 6.28], [8.05, 5.15, 9.67], [4.77, 6.03, 7.44], [0.4, 0.91, 4.36], [1.99, 5.44, 0.78], [0.46, 8.7, 6.44], [5.1, 1.95, 3.38], [0.8, 0.97, 9.63], [3.11, 3.4, 1.68], [4.17, 0.42, 7.02], [4.46, 9.13, 9.99], [1.03, 7.36, 10.19], [9.99, 2.6, 8.54], [5.97, 3.81, 4.45], [9.36, 4.66, 7.61], [0.16, 0.43, 7.36], [7.46, 2.71, 9.57], [0.37, 4.82, 5.59], [3.7, 3.99, 3.83], [3.62, 6.63, 3.89], [4.11, 4.99, 0.07], [2.92, 1.42, 3.56], [10.1, 8.68, 1.41], [3.14, 7.05, 9.07], [5.42, 6.46, 1.76], [9.63, 2.75, 3.39], [4.62, 8.6, 7.84], [1.66, 2.89, 4.99], [7.79, 2.48, 7.17], [2.12, 3.18, 9.76], [8.62, 0.1, 3.07], [7.84, 8.32, 5.02], [8.49, 0.63, 8.75], [3.8, 3.54, 8.15], [6.01, 8.97, 1.47], [8.22, 9.82, 0.74], [3.02, 7.77, 6.2], [5.98, 1.48, 5.77], [9.07, 7.0, 8.88], [5.88, 4.3, 9.04], [7.18, 8.82, 9.28], [6.69, 7.69, 7.1], [10.07, 9.17, 9.32], [7.24, 5.49, 7.51], [4.08, 9.27, 3.58], [5.42, 9.24, 5.64], [2.22, 1.42, 1.19], [0.47, 3.31, 1.18], [2.16, 9.32, 8.2], [1.93, 9.49, 0.3]], "Ta": [[1.31, 4.79, 3.21], [3.41, 7.73, 1.38], [9.68, 6.0, 1.28], [6.88, 1.58, 1.74], [10.31, 8.79, 4.01], [2.31, 10.19, 5.51], [8.28, 4.3, 5.29], [3.1, 5.08, 5.95], [1.01, 6.63, 7.64], [8.48, 0.33, 5.76], [3.5, 0.95, 9.33], [5.73, 6.84, 9.6]]}}, "density": {"method": "The volume that VASP's r²SCAN gave after the learned potential's quench.", "known_error": "Against 31 measured amorphous metals it was 3% high on average, and its root-mean-square error in a change was 9%.", "g_per_cm3": 10.3}}